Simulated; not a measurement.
{"formula": "Ba3Pd7Al2", "space_group": "R-3m", "property": "electric field gradients and quadrupole couplings", "method": {"name": "r²SCAN", "program": "our DFT code", "known_error": "In our tests on 74 crystals, 83 quadrupole couplings of various elements lay typically 10% from the measured ones, and within 25% four times in five, though small ones can be far off."}, "notes": ["The gradients are for atoms at rest. Vzz is the tensor's principal value of largest size. A coupling is the size of eQVzz/h, for the isotope's tabulated quadrupole moment Q (Stone, IAEA, INDC(NDS)-0833, 2021). A site's number counts its element's sites in the structure's order."], "caution": "Some of these results are doubtful; see the notes after them.", "structure": {"cell": {"a": 5.785, "c": 25.666}, "sites": [["Ba", "3a", 0, 0, 0], ["Ba", "6c", 0, 0, 0.1406], ["Pd", "3b", 0, 0, 0.5], ["Pd", "18h", 0.1635, 0.8365, 0.4072], ["Al", "6c", 0, 0, 0.3312]], "relaxed_in": "r²SCAN", "starting_structure": "a guess, made by putting other elements into a structure that a learned potential had relaxed, and scaling its cell"}, "values": {"sites": {"Ba1": {"Vzz_1e21_V_per_m2": 17.2, "asymmetry": 0.0, "isotope": "137Ba", "quadrupole_coupling_size_MHz": 97.9, "highest_NQR_line_MHz": 48.9}, "Ba2": {"Vzz_1e21_V_per_m2": 0.4, "asymmetry": 0.0, "isotope": "137Ba", "quadrupole_coupling_size_MHz": 2.27, "highest_NQR_line_MHz": 1.14}, "Pd1": {"Vzz_1e21_V_per_m2": -10.6, "asymmetry": 0.0, "isotope": "105Pd", "quadrupole_coupling_size_MHz": 168, "highest_NQR_line_MHz": 50.5}, "Pd2": {"Vzz_1e21_V_per_m2": -10.8, "asymmetry": 0.27, "isotope": "105Pd", "quadrupole_coupling_size_MHz": 172, "highest_NQR_line_MHz": 51.0}, "Al": {"Vzz_1e21_V_per_m2": -2.76, "asymmetry": 0.0, "Vzz_axis": "along c", "isotope": "27Al", "quadrupole_coupling_size_MHz": 9.78, "highest_NQR_line_MHz": 2.93}}}, "ground_state": {"method": "r²SCAN", "program": "our DFT code", "energy_above_hull_meV_per_atom": 10, "magnetic_order": "none"}, "notes_on_the_results": {"notes": ["By Löwdin's projections, Al's p orbital along the axis of Vzz holds 0.84 electrons, and the two across it 0.64 each on average. These counts move charge from anions to cations, so they compare only between sites with like neighbours, and to about 0.03 electron. In our tests an imbalance of under 0.2 electron followed the gradient poorly.", "The gradient at Pd1 and Pd2 is what is left of large parts that cancel. In our repeats of gradients over 0.3 × 10²¹ V/m² that passed our other checks, our DFT code's and VASP's sizes differed by over a quarter at 3 of 36 sites of Pd and 12 of 55 of Pt.", "At Ba1, Ba2, Pd1 and Pd2, a coarser mesh of k-points may change the gradient by up to a quarter, or by 0.04 × 10²¹ V/m² where it is small."]}, "run_times": {"this_property": ["Our DFT code, r²SCAN single point with electric field gradients (12 atoms, 864 k-points): 9 s on 16 vCPUs (AMD EPYC).", "Our DFT code, r²SCAN single point with electric field gradients (12 atoms, 392 k-points): 19 s on 4 vCPUs (AMD EPYC).", "Our DFT code, r²SCAN single point (12 atoms, 392 k-points): 30 s on 4 vCPUs (AMD EPYC).", "Together these used 5.7 vCPU-minutes."]}}